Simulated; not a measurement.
{"formula": "HfCuZn11", "space_group": "C2/m", "property": "orbital make-up of the electronic states", "method": {"name": "r²SCAN, with Löwdin's projections of the states", "program": "our DFT code", "known_error": "In our tests on 61 crystals, our DFT code and VASP agreed within 0.05 eV on a centre and 1 point on a share nine times in ten, but another choice of orbitals often changes a share by 10 to 60% of itself, and typically moves a centre by 0.1 eV, or by 0.3 for an early metal's d and 0.7 for a metal's p."}, "notes": ["Our DFT code projects the states on free atoms' orbitals, made orthogonal by Löwdin's method, and our own script averages over energy, so counts and shares are approximate.", "A shell's centre is the mean energy of the middle 80% of its filled states, over all its element's atoms, and its marks are the means around their 10% and 90% points. Its count includes its share of the bonds, so a formally empty shell has one too.", "In our tests against measurement (in arXiv:1505.05245 and arXiv:2007.11150), r²SCAN put the d states of Zn and Cd 1.6 to 3.2 eV too high.", "Energies are from the Fermi level, and states are counted down to −12 eV, or −17 for Hf 5d and Zn 3d. A shell may have gaps between its marks, so its centre is a mean and needn't be a level. Weight in a distant band can pull a mark far out, and the centre too.", "Densities of states are of both spins, and are converged to about 5%, except beside narrow peaks and in dips. Those at the Fermi level are averaged over about 0.1 eV, so beside a steep edge they take in its tail.", "These states are calculated without spin–orbit coupling, which would split Hf 5d."], "caution": "Some of these results are doubtful; see the notes after them.", "values": {"filled_shells": {"Hf 5d": {"electrons_per_atom": 3.9, "centre_eV": -2.14, "lower_mark_eV": -6.6, "upper_mark_eV": -0.5}, "Cu 3d": {"electrons_per_atom": 9.8, "centre_eV": -3.71, "lower_mark_eV": -4.8, "upper_mark_eV": -2.7}, "Zn 3d": {"electrons_per_atom": 10.0, "centre_eV": -7.92, "lower_mark_eV": -8.7, "upper_mark_eV": -7.3}}, "states_at_the_fermi_level_per_eV_per_atom": 0.19, "mean_states_per_eV_per_atom_in_ranges_from_the_fermi_level": {"−1.5 to 0 eV": 0.31, "−0.3 to 0 eV": 0.18, "0 to 0.3 eV": 0.25, "0 to 1.5 eV": 0.2}, "shares_at_the_fermi_level_percent": {"Hf 5d": 30, "Zn 3d": 3, "Cu 3d": 2, "the rest": 66}, "states_at_the_fermi_level_per_eV_per_atom_of_its_element": {"Hf 5d": 0.73, "Cu 3d": 0.048, "Zn 3d": 0.006}}, "structure": {"cell": {"a": 5.024, "b": 12.143, "c": 6.555, "beta": 112.38}, "sites": [["Hf", "2a", 0, 0, 0], ["Cu", "2d", 0, 0.5, 0.5], ["Zn", "2c", 0, 0, 0.5], ["Zn", "4e", 0.25, 0.25, 0], ["Zn", "8j", 0.1033, 0.3948, 0.2138], ["Zn", "8j", 0.1848, 0.1731, 0.3535]], "relaxed_in": "r²SCAN", "starting_structure": "a calculated one from the Alexandria database"}, "ground_state": {"method": "r²SCAN", "program": "our DFT code", "energy_above_hull_meV_per_atom": 3, "magnetic_order": "none"}, "notes_on_the_results": {"notes": ["Within 1.5 eV of the Fermi level the density of states, per eV and atom and averaged over about 0.1 eV, is highest (0.38) at −0.90 eV. Within 1.5 eV of the Fermi level it is lowest (0.12) at +1.15 eV.", "The rest of the states lies in shells that aren't named, such as most elements' outer s, or in no orbital, as between the atoms. At the Fermi level it is so large that the named shells are a poor description. Most metals' empty p shells aren't projected on, so their neighbours' counts and shares take in part of that weight."]}, "run_times": {"this_property": ["Our DFT code, r²SCAN single point with density of states (13 atoms, 384 k-points, 2,475-point k-mesh for the density of states): 81 s on 16 vCPUs (AMD EPYC)."]}}